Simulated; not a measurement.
{"formula": "LiNb6Cl19", "space_group": "Pmma", "property": "Bader charges", "method": {"name": "r²SCAN+rVV10, with Bader's analysis of the density", "program": "our DFT code", "known_error": "In our tests on over 100 crystals, our DFT code's and VASP's mean charges of an element differed by 0.01 e in the median, and by about 0.3 e at most, in perchlorates, where our DFT code's match a calculation with all the electrons."}, "notes": ["Sites are numbered by element in the order of the structure's list, and are given only where an element's atoms differ by 0.05 e or more.", "A Bader charge is not an oxidation state: in a salt it's usually smaller, and in an alloy it also counts how the atoms share the space.", "Our own script averages the atoms' charges, and gives any maximum of the density on a bond between two like atoms of a non-metal or metalloid to those atoms."], "caution": "The crystal's structure or ground state is in some doubt; see the notes after the results.", "values": {"mean_charges_e": {"Li": 0.91, "Nb": 1.74, "Cl": -0.6}, "charges_of_unlike_sites_e": {"Nb1": 1.71, "Nb2": 1.76, "Cl1": -0.62, "Cl2": -0.66, "Cl3": -0.62, "Cl4": -0.53, "Cl5": -0.58, "Cl6": -0.61, "Cl7": -0.63, "Cl8": -0.55}, "mean_basin_volumes_Å3": {"Li": 3.4, "Nb": 12.7, "Cl": 26.8}}, "structure": {"cell": {"a": 28.051, "b": 6.772, "c": 6.411}, "sites": [["Li", "2a", 0, 0, 0], ["Nb", "4j", 0.1893, 0.5, 0.2832], ["Nb", "8l", 0.1057, 0.2879, 0.1561], ["Cl", "2f", 0.25, 0.5, 0.5806], ["Cl", "4i", 0.0557, 0, 0.3099], ["Cl", "4i", 0.1534, 0, 0.0119], ["Cl", "4j", 0.0505, 0.5, 0.3373], ["Cl", "4j", 0.1547, 0.5, 0.9345], ["Cl", "4k", 0.25, 0.2619, 0.1356], ["Cl", "8l", 0.0552, 0.2539, 0.8573], ["Cl", "8l", 0.1507, 0.2456, 0.4795]], "relaxed_in": "r²SCAN+rVV10", "starting_structure": "a measured one from the Crystallography Open Database"}, "ground_state": {"method": "r²SCAN+rVV10", "program": "our DFT code", "energy_above_hull_meV_per_atom": 0, "magnetic_order": "none"}, "notes_on_the_results": {"notes": ["The basins leave out 3% of the cell, where the density is under 0.001 electrons per bohr³.", "The remaining notes are on the crystal's structure and ground state.", "At its size, the gap in r²SCAN+rVV10 is typically 20 to 40% too narrow, by our tests, and can be under half the real one."]}, "run_times": {"this_property": ["Our DFT code, r²SCAN+rVV10 single point with Bader charges (52 atoms, 32 k-points): 44 s on 16 vCPUs (AMD EPYC)."]}}